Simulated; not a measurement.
{"formula": "Rb3LaAs2O6", "space_group": "P-3m1", "property": "band gap under pressure", "method": {"name": "r²SCAN, from cells of slightly less and more volume with the shape and atoms relaxed, at 0 K", "program": "dft", "known_error": "In our tests of r²SCAN on nine mostly stiff crystals without moments, the gap's dE/d ln V was on average 1.0 eV from the measured one and its dE/dP 7 meV per GPa, though a soft crystal's error per GPa can be many times that."}, "notes": ["The remaining notes are on the crystal's structure and ground state.", "The gap in r²SCAN is typically 20 to 30% too narrow, by our tests."], "caution": "Some of these results are doubtful; see the notes after them.", "values": {"gap_slope_with_pressure_meV_per_GPa": 11.9, "gap_slope_with_log_volume_eV": -0.43, "least_direct_gap_slope_with_log_volume_eV": null, "hydrostatic_bulk_modulus_GPa": 36.3}, "structure": {"cell": {"a": 6.096, "c": 7.445}, "sites": [["Rb", "1a", 0, 0, 0], ["Rb", "2d", "1/3", "2/3", 0.3298], ["La", "1b", 0, 0, 0.5], ["As", "2d", "1/3", "2/3", 0.7969], ["O", "6i", 0.1843, 0.8157, 0.6893]], "relaxed_in": "r²SCAN", "starting_structure": "a guess, made by putting other elements into another crystal's structure, and relaxing or resizing it with learned potentials"}, "ground_state": {"method": "r²SCAN", "program": "dft", "energy_above_hull_meV_per_atom": 0, "band_gap_eV": 4.07, "magnetic_order": "none"}, "notes_on_the_results": {"notes": ["With 2% less and more volume (steps of 0.02 in ln V), and the shape and atoms relaxed, the pressure changes by +0.78 and −0.68 GPa, which is a bulk modulus of 36.3 GPa. Each 1% of volume changes a by 0.19% and c by 0.62%.", "The r²SCAN gap changes by +8 meV when squeezed and by −9 meV when stretched, so dE/d ln V is −0.43 eV and dE/dP is 11.9 meV per GPa.", "The least direct gap changes by +14 meV when squeezed and by −42 meV when stretched. Those make no single slope. The squeezed side alone gives a dE/d ln V of −0.72 eV and the stretched side −2.10, and neither counts as a result.", "A slope of under 1 eV in the volume is within the method's error, so even its sign is unsure."]}, "run_times": {"this_property": ["r²SCAN relaxation in a fixed cell, 5 runs (12 atoms, 144 k-points): from 5 s (3 steps) to 13 s (5 steps) on 16 vCPUs, summing to 45 s.", "r²SCAN single point with band energies, 3 runs (12 atoms, 36 k-points, bands at 37 k-points): 14 to 15 s each on 4 vCPUs (Intel Xeon), summing to 43 s.", "Together these used 15 vCPU-minutes."]}}